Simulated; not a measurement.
{"formula": "LaRh3Si2", "space_group": "Imma", "property": "phonon-limited electrical resistivity", "method": {"name": "Harmonic phonons and their coupling to the electrons by linear response in r²SCAN, without spin–orbit coupling, and then the Boltzmann equation, whose result our own script scales to the converged plasma energy", "program": "our DFT code", "known_error": "In our tests it gave 0.35 to 1.6 times the measured resistivities of 37 compounds, and typically 0.85 times."}, "notes": ["The mesh of phonons stands for a supercell 11 Å wide. The electrons' smearing of 0.4 eV, with which the phonons were calculated, can hide a weak charge-density wave. For the sums over the Fermi surface, the phonons and their coupling were interpolated onto a much denser mesh.", "The resistivity that is given without an axis is the inverse of the conductivity's mean over directions, the mean free path is a mean too, and the plasma energy a root mean square.", "In our tests on 20 superconductors, λ in r²SCAN was typically 1.5 times the value inferred from experiment."], "caution": "Some of these results are doubtful; see the notes after them.", "values": {"resistivity_300K_microohm_cm": 19, "resistivity_by_axis_300K_microohm_cm": {"a": 13, "b": 22, "c": 30}, "resistivity_rise_300K_percent_per_K": 0.38, "resistivity_77K_microohm_cm": 2.9, "resistivity_of_8nm_wire_along_best_of_three_axes_300K_microohm_cm": 32, "current_weighted_mean_free_path_300K_nm": 24, "drude_lifetime_300K_fs": 37, "electronic_thermal_conductivity_by_wiedemann_franz_300K_W_per_m_K": 39, "plasma_energy_eV": 2.7, "plasma_energy_by_axis_eV": {"a": 3.4, "b": 2.4, "c": 2.0}, "root_mean_square_fermi_speed_1e6_m_per_s": 0.54, "states_of_both_spins_at_fermi_level_per_eV_per_atom": 0.15, "electron_phonon_coupling_lambda": 0.13, "transport_electron_phonon_coupling": 0.12, "phonon_energy_below_which_half_of_the_transport_coupling_lies_meV": 15, "phonon_energy_below_which_half_of_the_resistivity_at_77K_lies_meV": 12}, "structure": {"cell": {"a": 7.143, "b": 9.804, "c": 5.628}, "sites": [["La", "4e", 0, 0.25, 0.7096], ["Rh", "4c", 0.25, 0.25, 0.25], ["Rh", "8f", 0.2837, 0, 0], ["Si", "8h", 0, 0.0776, 0.1975]], "relaxed_in": "r²SCAN", "starting_structure": "a calculated one from the Materials Project"}, "ground_state": {"method": "r²SCAN", "program": "our DFT code", "energy_above_hull_meV_per_atom": 0, "magnetic_order": "none"}, "notes_on_the_results": {"notes": ["The density of states is averaged over much less than 0.1 eV, and a mean over that range differs from it.", "In μΩ cm, the resistivity is 1207 times the transport coupling, λ_tr, over the square of the plasma energy in eV, times 0.93 for how fully 300 K excites the phonons, and times 0.98 for the rest: the current favours the states that scatter least, and the bands change within kT of the Fermi level. The rise with temperature and the value at 77 K are by Ziman's formula, which at 77 K lay 10 to 80% above the full Boltzmann equation in our tests.", "The wire is a square one along a, the best of three directions at right angles, whose walls scatter every electron diffusely. Wires in other directions may differ: in our two tests on cubic metals, they gave up to 7% more in NiAl, and about twice as much in ReO₃.", "The mean free path isn't scaled to the converged plasma energy, and its convergence with the mesh for the Fermi surface wasn't checked. With an eighth of the points on the mesh for the Fermi surface, the resistivity comes out within 1%, and the wire's differs by 1%. The full mesh's density of states is within 3% of the converged one. The phonons' own mesh wasn't refined.", "The remaining notes are on the crystal's structure and ground state.", "An estimate puts this formula's other structure higher. It rests on a stored DFT result in ABINIT's r²SCAN, shifted by a fit to the scale of our DFT code's r²SCAN. Only the shift depends on a structure that a learned potential relaxed."]}, "run_times": {"this_property": ["Our DFT code, r²SCAN single point (12 atoms, 48 k-points): 6 s on 4 vCPUs (AMD EPYC).", "Our DFT code, r²SCAN single point (12 atoms, 576 k-points): 11 s on 16 vCPUs (Intel Xeon).", "Our DFT code, r²SCAN relaxation (12 atoms, 192 k-points, 2 steps): 6 s on 16 vCPUs (AMD EPYC).", "Our DFT code, r²SCAN DFPT electron–phonon coupling with its ground state, Boltzmann resistivity and Eliashberg equations (12 atoms, 6×6×6 k-mesh, 2×2×2 q-mesh, 16×16×16 fine k- and q-mesh): 23 min on 60 vCPUs (AMD EPYC).", "Together these used 23 vCPU-hours."]}}